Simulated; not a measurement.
{"formula": "CaOsF6", "space_group": "R-3", "property": "band gap", "method": {"name": "HSE06, without phonons or spin–orbit coupling", "program": "dft", "known_error": "In our one test on a magnet of a 4d or 5d metal HSE06's gap was about 2 eV wider than the measured one, and in 44 magnetic insulators of 3d metals it missed by 0.7 eV on average."}, "notes": ["Whether the gap is direct is judged in the zone of the magnetic cell, which is twice as large as the crystal's primitive cell and folds its bands.", "Spin–orbit coupling, which is left out, may change this gap.", "The remaining notes are on the crystal's structure and ground state.", "The magnetic orders were compared without spin–orbit coupling, which is strong on Os, and can change which is lowest.", "r²SCAN can choose the wrong magnetic order, or give one to a crystal that really has none."], "caution": "The crystal's structure or ground state is in some doubt; see the notes after the results.", "structure": {"cell": {"a": 5.311, "c": 15.004}, "sites": [["Ca", "3a", 0, 0, 0], ["Os", "3b", 0, 0, 0.5], ["F", "18f", 0.0305, 0.3817, 0.2441]], "relaxed_in": "r²SCAN", "starting_structure": "a calculated one, made by putting other elements into a structure from the Materials Project or the Crystallography Open Database and relaxing it with the learned potential PET-OMat"}, "values": {"band_gap_eV": 2.31, "gap_type": "indirect", "least_direct_gap_eV": 2.36, "band_gap_with_spin_orbit_eV": null}, "ground_state": {"method": "r²SCAN", "program": "dft", "energy_above_hull_meV_per_atom": 0, "band_gap_eV": 0.73, "band_gap_with_spin_orbit_eV": 0.74, "magnetic_order": "antiferromagnetic", "kind_of_order_is_decided_in_this_method": false}, "notes_on_the_results": {"notes": ["HSE06 with spin–orbit coupling isn't set up here for magnets. The change that the coupling makes in r²SCAN would leave a gap of 2.31 eV, but what it does to this partly filled shell there needn't hold in HSE06.", "The remaining notes are on the crystal's structure and ground state.", "The magnetic order is undecided, since the lowest states are too close to rank with confidence.", "In its magnetic order, a distortion strains the crystal by up to 1.8% and shifts atoms by up to 0.04 Å, which is averaged out in the structure that is given.", "By the formula's charges, its Os has four 5d electrons, and in an octahedron spin–orbit coupling usually leaves such an ion with no moment (J = 0). So the real crystal may well have no moments on Os, and no order of them. In our tests K₂OsBr₆ and Ba₂YIrO₆ kept their moments even with the coupling, though both are really non-magnetic (Warzanowski et al., doi:10.1103/PhysRevB.108.125120, 2023; and Hammerath et al., arXiv:1707.06027, 2017)."]}, "run_times": {"this_property": ["HSE06 single point with band energies (16 atoms, 32 k-points, bands at 1 k-point, spin-polarised): 87 s on 16 vCPUs (Intel Xeon)."]}}